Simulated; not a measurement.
{"series": "on α-cristobalite SiO₂(101) with 4.9 single silanols per nm²: first MCl₄ binds at O–H and loses Cl as HCl; and in this step H₂O replaces the grafted group's Cl with OH, releasing HCl", "what_changes": "the central atom M", "about": "These values are gathered from the members' own records, and the series may have further members that aren't given here. A pair of members is compared in the methods that have both. The methods disagree on it if two put it in opposite orders, each by more than any stated margin, and it's otherwise too close to tell if one is within that margin. Signs are counted likewise. A percentage is null where the mean size is within the margin. Agreement between methods doesn't show that they're right.", "quantities": [{"quantity": "the barrier from the lowest earlier minimum on the surface to the saddle, in eV", "methods_and_checks": [{"for": ["Hf", "Zr"], "about": "Plane-wave PAW DFT on slabs in the DFT code, with no zero-point terms. A learned potential proposed the structures, r²SCAN+rVV10 converged them, and any other method is a single point on those. This sort of step missed our check against measurements. Against 4 measured apparent activation energies, of silanes with silica's OH and of water with Al–CH₃, with zero-point terms added, r²SCAN+rVV10 was off by 0.27 eV on average (31% of their mean size), and too low in 2. On the same structures the error was 0.26 eV (30%) in HSE06-D3(BJ), 0.28 eV (33%) in rev-vdW-DF2, 0.48 eV (56%) in RPBE. Of 5 differences over 0.3 eV between those cases, r²SCAN+rVV10 had the right sign in 3, and was off by 0.45 eV (55%) on average. One reference was measured in supercritical CO₂, and one is our slope through two measured rates. No barrier of a metal precursor, or on a nitride, was checked. As a rough test of energies, one molecule's ligand exchanges in r²SCAN+rVV10 released this share of a whole cycle's measured heat, which includes the film's condensation: 72% for Al₂O₃. RPBE has no dispersion term, so can put a state that dispersion binds, as it does a large adsorbed molecule, far too high. The methods' agreement is therefore also counted without it."}, {"for": ["Si", "V"], "about": "Plane-wave PAW DFT on slabs in the DFT code, with no zero-point terms. A learned potential proposed the structures, r²SCAN+rVV10 converged them, and any other method is a single point on those. This sort of step missed our check against measurements. Against 4 measured apparent activation energies, of silanes with silica's OH and of water with Al–CH₃, with zero-point terms added, r²SCAN+rVV10 was off by 0.27 eV on average (31% of their mean size), and too low in 2. On the same structures the error was 0.26 eV (30%) in HSE06-D3(BJ), 0.28 eV (33%) in rev-vdW-DF2, 0.48 eV (56%) in RPBE. Of 5 differences over 0.3 eV between those cases, r²SCAN+rVV10 had the right sign in 3, and was off by 0.45 eV (55%) on average. One reference was measured in supercritical CO₂, and one is our slope through two measured rates. No barrier of a metal precursor, or on a nitride, was checked. As a rough test of energies, one molecule's ligand exchanges in r²SCAN+rVV10 released this share of a whole cycle's measured heat, which includes the film's condensation: 72% for Al₂O₃. RPBE has no dispersion term, so can put a state that dispersion binds, as it does a large adsorbed molecule, far too high. The methods' agreement is therefore also counted without it. A value “on a cluster” is a hybrid's on the slab, corrected to the named method on a cluster that is cut from it, and so isn't independent of that hybrid's."}], "members": [{"member": "Hf", "r²SCAN+rVV10": 1.03, "HSE06-D3(BJ)": 1.05, "rev-vdW-DF2": 0.95, "RPBE": 0.87, "ωB97M-V": 1.04}, {"member": "Si", "note": "Its own record lists a doubt.", "r²SCAN+rVV10": 0.68, "CCSD(T) on a cluster": 0.92, "HSE06-D3(BJ)": 0.8, "rev-vdW-DF2": 0.75, "RPBE": 1.15, "ωB97M-V": 0.81}, {"member": "V", "r²SCAN+rVV10": 0.78, "CCSD(T) on a cluster": 0.88, "HSE06-D3(BJ)": 0.79, "rev-vdW-DF2": 0.67, "RPBE": 0.64, "ωB97M-V on a cluster": 0.88}, {"member": "Zr", "r²SCAN+rVV10": 1.02, "HSE06-D3(BJ)": 1.02, "rev-vdW-DF2": 0.92, "RPBE": 0.83, "ωB97M-V": 1.01}], "agreement": {"margin": 0.03, "all methods but RPBE and CCSD(T) on a cluster and ωB97M-V on a cluster": {"on_each_member's_sign": {"agree": 4, "disagree": 0}, "on_each_pair's_order": {"agree": 4, "disagree": 1, "too_close_to_tell": 1}}, "all methods": {"on_each_member's_sign": {"agree": 4, "disagree": 0}, "on_each_pair's_order": {"agree": 2, "disagree": 3, "too_close_to_tell": 1}}, "HSE06-D3(BJ) against r²SCAN+rVV10": {"on_each_member's_sign": {"agree": 4, "disagree": 0}, "on_each_pair's_order": {"agree": 4, "disagree": 0, "too_close_to_tell": 2}, "mean_difference": 0.0375, "mean_absolute_difference_as_percent_of_the_mean_size": 4.3, "mean_absolute_difference_in_changes_between_members_as_percent_of_their_mean_size": 28.7}, "rev-vdW-DF2 against r²SCAN+rVV10": {"on_each_member's_sign": {"agree": 4, "disagree": 0}, "on_each_pair's_order": {"agree": 4, "disagree": 1, "too_close_to_tell": 1}, "mean_difference": -0.055, "mean_absolute_difference_as_percent_of_the_mean_size": 10.3, "mean_absolute_difference_in_changes_between_members_as_percent_of_their_mean_size": 43.4}, "ωB97M-V against r²SCAN+rVV10": {"on_each_member's_sign": {"agree": 3, "disagree": 0}, "on_each_pair's_order": {"agree": 2, "disagree": 0, "too_close_to_tell": 1}, "mean_difference": 0.0433, "mean_absolute_difference_as_percent_of_the_mean_size": 5.5, "mean_absolute_difference_in_changes_between_members_as_percent_of_their_mean_size": 40.0}, "RPBE against r²SCAN+rVV10": {"on_each_member's_sign": {"agree": 4, "disagree": 0}, "on_each_pair's_order": {"agree": 2, "disagree": 3, "too_close_to_tell": 1}, "mean_difference": -0.005, "mean_absolute_difference_as_percent_of_the_mean_size": 27.4, "mean_absolute_difference_in_changes_between_members_as_percent_of_their_mean_size": 155.0}, "CCSD(T) on a cluster against r²SCAN+rVV10": {"on_each_member's_sign": {"agree": 2, "disagree": 0}, "on_each_pair's_order": {"agree": 0, "disagree": 1}, "mean_difference": 0.17, "mean_absolute_difference_as_percent_of_the_mean_size": 23.3, "mean_absolute_difference_in_changes_between_members_as_percent_of_their_mean_size": 140.0}}}, {"quantity": "the largest rise on the whole way from the reactants to the products, any desorption included, in eV", "methods_and_checks": [{"for": ["Hf", "Zr"], "about": "Plane-wave PAW DFT on slabs in the DFT code, with no zero-point terms. A learned potential proposed the structures, r²SCAN+rVV10 converged them, and any other method is a single point on those. This sort of step missed our check against measurements. Against 4 measured apparent activation energies, of silanes with silica's OH and of water with Al–CH₃, with zero-point terms added, r²SCAN+rVV10 was off by 0.27 eV on average (31% of their mean size), and too low in 2. On the same structures the error was 0.26 eV (30%) in HSE06-D3(BJ), 0.28 eV (33%) in rev-vdW-DF2, 0.48 eV (56%) in RPBE. Of 5 differences over 0.3 eV between those cases, r²SCAN+rVV10 had the right sign in 3, and was off by 0.45 eV (55%) on average. One reference was measured in supercritical CO₂, and one is our slope through two measured rates. No barrier of a metal precursor, or on a nitride, was checked. As a rough test of energies, one molecule's ligand exchanges in r²SCAN+rVV10 released this share of a whole cycle's measured heat, which includes the film's condensation: 72% for Al₂O₃. RPBE has no dispersion term, so can put a state that dispersion binds, as it does a large adsorbed molecule, far too high. The methods' agreement is therefore also counted without it."}, {"for": ["Si", "V"], "about": "Plane-wave PAW DFT on slabs in the DFT code, with no zero-point terms. A learned potential proposed the structures, r²SCAN+rVV10 converged them, and any other method is a single point on those. This sort of step missed our check against measurements. Against 4 measured apparent activation energies, of silanes with silica's OH and of water with Al–CH₃, with zero-point terms added, r²SCAN+rVV10 was off by 0.27 eV on average (31% of their mean size), and too low in 2. On the same structures the error was 0.26 eV (30%) in HSE06-D3(BJ), 0.28 eV (33%) in rev-vdW-DF2, 0.48 eV (56%) in RPBE. Of 5 differences over 0.3 eV between those cases, r²SCAN+rVV10 had the right sign in 3, and was off by 0.45 eV (55%) on average. One reference was measured in supercritical CO₂, and one is our slope through two measured rates. No barrier of a metal precursor, or on a nitride, was checked. As a rough test of energies, one molecule's ligand exchanges in r²SCAN+rVV10 released this share of a whole cycle's measured heat, which includes the film's condensation: 72% for Al₂O₃. RPBE has no dispersion term, so can put a state that dispersion binds, as it does a large adsorbed molecule, far too high. The methods' agreement is therefore also counted without it. A value “on a cluster” is a hybrid's on the slab, corrected to the named method on a cluster that is cut from it, and so isn't independent of that hybrid's."}], "members": [{"member": "Hf", "r²SCAN+rVV10": 1.33, "HSE06-D3(BJ)": 1.28, "rev-vdW-DF2": 1.16, "RPBE": 0.88, "ωB97M-V": 1.3}, {"member": "Si", "note": "Its own record lists a doubt.", "r²SCAN+rVV10": 0.68, "CCSD(T) on a cluster": 0.92, "HSE06-D3(BJ)": 0.8, "rev-vdW-DF2": 0.75, "RPBE": 1.15, "ωB97M-V": 0.81}, {"member": "V", "r²SCAN+rVV10": 1.18, "CCSD(T) on a cluster": 1.13, "HSE06-D3(BJ)": 1.13, "rev-vdW-DF2": 1.0, "RPBE": 0.64, "ωB97M-V on a cluster": 1.14}, {"member": "Zr", "r²SCAN+rVV10": 1.32, "HSE06-D3(BJ)": 1.25, "rev-vdW-DF2": 1.14, "RPBE": 0.85, "ωB97M-V": 1.26}], "agreement": {"margin": 0.03, "all methods but RPBE and CCSD(T) on a cluster and ωB97M-V on a cluster": {"on_each_member's_sign": {"agree": 4, "disagree": 0}, "on_each_pair's_order": {"agree": 5, "disagree": 0, "too_close_to_tell": 1}}, "all methods": {"on_each_member's_sign": {"agree": 4, "disagree": 0}, "on_each_pair's_order": {"agree": 2, "disagree": 3, "too_close_to_tell": 1}}, "HSE06-D3(BJ) against r²SCAN+rVV10": {"on_each_member's_sign": {"agree": 4, "disagree": 0}, "on_each_pair's_order": {"agree": 5, "disagree": 0, "too_close_to_tell": 1}, "mean_difference": -0.0125, "mean_absolute_difference_as_percent_of_the_mean_size": 6.4, "mean_absolute_difference_in_changes_between_members_as_percent_of_their_mean_size": 27.3}, "rev-vdW-DF2 against r²SCAN+rVV10": {"on_each_member's_sign": {"agree": 4, "disagree": 0}, "on_each_pair's_order": {"agree": 5, "disagree": 0, "too_close_to_tell": 1}, "mean_difference": -0.115, "mean_absolute_difference_as_percent_of_the_mean_size": 13.3, "mean_absolute_difference_in_changes_between_members_as_percent_of_their_mean_size": 36.4}, "ωB97M-V against r²SCAN+rVV10": {"on_each_member's_sign": {"agree": 3, "disagree": 0}, "on_each_pair's_order": {"agree": 2, "disagree": 0, "too_close_to_tell": 1}, "mean_difference": 0.0133, "mean_absolute_difference_as_percent_of_the_mean_size": 6.6, "mean_absolute_difference_in_changes_between_members_as_percent_of_their_mean_size": 29.2}, "RPBE against r²SCAN+rVV10": {"on_each_member's_sign": {"agree": 4, "disagree": 0}, "on_each_pair's_order": {"agree": 2, "disagree": 3, "too_close_to_tell": 1}, "mean_difference": -0.248, "mean_absolute_difference_as_percent_of_the_mean_size": 42.8, "mean_absolute_difference_in_changes_between_members_as_percent_of_their_mean_size": 145.9}, "CCSD(T) on a cluster against r²SCAN+rVV10": {"on_each_member's_sign": {"agree": 2, "disagree": 0}, "on_each_pair's_order": {"agree": 1, "disagree": 0}, "mean_difference": 0.095, "mean_absolute_difference_as_percent_of_the_mean_size": 15.6, "mean_absolute_difference_in_changes_between_members_as_percent_of_their_mean_size": 58.0}}}, {"quantity": "the saddle's energy from the gas, in eV", "methods_and_checks": [{"for": ["Hf", "Zr"], "about": "Plane-wave PAW DFT on slabs in the DFT code, with no zero-point terms. A learned potential proposed the structures, r²SCAN+rVV10 converged them, and any other method is a single point on those. This sort of step missed our check against measurements. Against 4 measured apparent activation energies, of silanes with silica's OH and of water with Al–CH₃, with zero-point terms added, r²SCAN+rVV10 was off by 0.27 eV on average (31% of their mean size), and too low in 2. On the same structures the error was 0.26 eV (30%) in HSE06-D3(BJ), 0.28 eV (33%) in rev-vdW-DF2, 0.48 eV (56%) in RPBE. Of 5 differences over 0.3 eV between those cases, r²SCAN+rVV10 had the right sign in 3, and was off by 0.45 eV (55%) on average. One reference was measured in supercritical CO₂, and one is our slope through two measured rates. No barrier of a metal precursor, or on a nitride, was checked. As a rough test of energies, one molecule's ligand exchanges in r²SCAN+rVV10 released this share of a whole cycle's measured heat, which includes the film's condensation: 72% for Al₂O₃. RPBE has no dispersion term, so can put a state that dispersion binds, as it does a large adsorbed molecule, far too high. The methods' agreement is therefore also counted without it."}, {"for": ["Si", "V"], "about": "Plane-wave PAW DFT on slabs in the DFT code, with no zero-point terms. A learned potential proposed the structures, r²SCAN+rVV10 converged them, and any other method is a single point on those. This sort of step missed our check against measurements. Against 4 measured apparent activation energies, of silanes with silica's OH and of water with Al–CH₃, with zero-point terms added, r²SCAN+rVV10 was off by 0.27 eV on average (31% of their mean size), and too low in 2. On the same structures the error was 0.26 eV (30%) in HSE06-D3(BJ), 0.28 eV (33%) in rev-vdW-DF2, 0.48 eV (56%) in RPBE. Of 5 differences over 0.3 eV between those cases, r²SCAN+rVV10 had the right sign in 3, and was off by 0.45 eV (55%) on average. One reference was measured in supercritical CO₂, and one is our slope through two measured rates. No barrier of a metal precursor, or on a nitride, was checked. As a rough test of energies, one molecule's ligand exchanges in r²SCAN+rVV10 released this share of a whole cycle's measured heat, which includes the film's condensation: 72% for Al₂O₃. RPBE has no dispersion term, so can put a state that dispersion binds, as it does a large adsorbed molecule, far too high. The methods' agreement is therefore also counted without it. A value “on a cluster” is a hybrid's on the slab, corrected to the named method on a cluster that is cut from it, and so isn't independent of that hybrid's."}], "members": [{"member": "Hf", "r²SCAN+rVV10": -0.01, "HSE06-D3(BJ)": 0.1, "rev-vdW-DF2": 0.02, "RPBE": 0.36, "ωB97M-V": 0.02}, {"member": "Si", "note": "Its own record lists a doubt.", "r²SCAN+rVV10": -0.06, "CCSD(T) on a cluster": 0.24, "HSE06-D3(BJ)": 0.07, "rev-vdW-DF2": 0.06, "RPBE": 0.76, "ωB97M-V": 0.14}, {"member": "V", "r²SCAN+rVV10": -0.29, "CCSD(T) on a cluster": -0.13, "HSE06-D3(BJ)": -0.25, "rev-vdW-DF2": -0.29, "RPBE": -0.01, "ωB97M-V on a cluster": -0.15}, {"member": "Zr", "r²SCAN+rVV10": 0.0, "HSE06-D3(BJ)": 0.1, "rev-vdW-DF2": 0.02, "RPBE": 0.35, "ωB97M-V": 0.02}], "agreement": {"margin": 0.03, "all methods but RPBE and CCSD(T) on a cluster and ωB97M-V on a cluster": {"on_each_member's_sign": {"agree": 1, "disagree": 1, "too_close_to_tell": 2}, "on_each_pair's_order": {"agree": 3, "disagree": 2, "too_close_to_tell": 1}}, "all methods": {"on_each_member's_sign": {"agree": 0, "disagree": 1, "too_close_to_tell": 3}, "on_each_pair's_order": {"agree": 3, "disagree": 2, "too_close_to_tell": 1}}, "HSE06-D3(BJ) against r²SCAN+rVV10": {"on_each_member's_sign": {"agree": 1, "disagree": 1, "too_close_to_tell": 2}, "on_each_pair's_order": {"agree": 3, "disagree": 0, "too_close_to_tell": 3}, "mean_difference": 0.095, "mean_absolute_difference_as_percent_of_the_mean_size": 105.6, "mean_absolute_difference_in_changes_between_members_as_percent_of_their_mean_size": 30.4}, "rev-vdW-DF2 against r²SCAN+rVV10": {"on_each_member's_sign": {"agree": 1, "disagree": 1, "too_close_to_tell": 2}, "on_each_pair's_order": {"agree": 3, "disagree": 2, "too_close_to_tell": 1}, "mean_difference": 0.0425, "mean_absolute_difference_as_percent_of_the_mean_size": 47.2, "mean_absolute_difference_in_changes_between_members_as_percent_of_their_mean_size": 40.2}, "ωB97M-V against r²SCAN+rVV10": {"on_each_member's_sign": {"agree": 0, "disagree": 1, "too_close_to_tell": 2}, "on_each_pair's_order": {"agree": 0, "disagree": 2, "too_close_to_tell": 1}, "mean_difference": 0.0833, "mean_absolute_difference_as_percent_of_the_mean_size": null, "mean_absolute_difference_in_changes_between_members_as_percent_of_their_mean_size": 300.0}, "RPBE against r²SCAN+rVV10": {"on_each_member's_sign": {"agree": 0, "disagree": 1, "too_close_to_tell": 3}, "on_each_pair's_order": {"agree": 3, "disagree": 2, "too_close_to_tell": 1}, "mean_difference": 0.455, "mean_absolute_difference_as_percent_of_the_mean_size": 505.6, "mean_absolute_difference_in_changes_between_members_as_percent_of_their_mean_size": 178.3}, "CCSD(T) on a cluster against r²SCAN+rVV10": {"on_each_member's_sign": {"agree": 1, "disagree": 1}, "on_each_pair's_order": {"agree": 1, "disagree": 0}, "mean_difference": 0.23, "mean_absolute_difference_as_percent_of_the_mean_size": 131.4, "mean_absolute_difference_in_changes_between_members_as_percent_of_their_mean_size": 60.9}}}, {"quantity": "the adsorption energy, in eV", "methods_and_checks": [{"for": ["Hf", "Zr"], "about": "Plane-wave PAW DFT on slabs in the DFT code, with no zero-point terms. A learned potential proposed the structures, r²SCAN+rVV10 converged them, and any other method is a single point on those. This sort of step missed our check against measurements. Against 4 measured apparent activation energies, of silanes with silica's OH and of water with Al–CH₃, with zero-point terms added, r²SCAN+rVV10 was off by 0.27 eV on average (31% of their mean size), and too low in 2. On the same structures the error was 0.26 eV (30%) in HSE06-D3(BJ), 0.28 eV (33%) in rev-vdW-DF2, 0.48 eV (56%) in RPBE. Of 5 differences over 0.3 eV between those cases, r²SCAN+rVV10 had the right sign in 3, and was off by 0.45 eV (55%) on average. One reference was measured in supercritical CO₂, and one is our slope through two measured rates. No barrier of a metal precursor, or on a nitride, was checked. As a rough test of energies, one molecule's ligand exchanges in r²SCAN+rVV10 released this share of a whole cycle's measured heat, which includes the film's condensation: 72% for Al₂O₃. RPBE has no dispersion term, so can put a state that dispersion binds, as it does a large adsorbed molecule, far too high. The methods' agreement is therefore also counted without it."}, {"for": ["Si", "V"], "about": "Plane-wave PAW DFT on slabs in the DFT code, with no zero-point terms. A learned potential proposed the structures, r²SCAN+rVV10 converged them, and any other method is a single point on those. This sort of step missed our check against measurements. Against 4 measured apparent activation energies, of silanes with silica's OH and of water with Al–CH₃, with zero-point terms added, r²SCAN+rVV10 was off by 0.27 eV on average (31% of their mean size), and too low in 2. On the same structures the error was 0.26 eV (30%) in HSE06-D3(BJ), 0.28 eV (33%) in rev-vdW-DF2, 0.48 eV (56%) in RPBE. Of 5 differences over 0.3 eV between those cases, r²SCAN+rVV10 had the right sign in 3, and was off by 0.45 eV (55%) on average. One reference was measured in supercritical CO₂, and one is our slope through two measured rates. No barrier of a metal precursor, or on a nitride, was checked. As a rough test of energies, one molecule's ligand exchanges in r²SCAN+rVV10 released this share of a whole cycle's measured heat, which includes the film's condensation: 72% for Al₂O₃. RPBE has no dispersion term, so can put a state that dispersion binds, as it does a large adsorbed molecule, far too high. The methods' agreement is therefore also counted without it. A value “on a cluster” is a hybrid's on the slab, corrected to the named method on a cluster that is cut from it, and so isn't independent of that hybrid's."}], "members": [{"member": "Hf", "r²SCAN+rVV10": -1.04, "HSE06-D3(BJ)": -0.95, "rev-vdW-DF2": -0.92, "RPBE": -0.51, "ωB97M-V": -1.01}, {"member": "Si", "note": "Its own record lists a doubt.", "r²SCAN+rVV10": -0.74, "CCSD(T) on a cluster": -0.68, "HSE06-D3(BJ)": -0.73, "rev-vdW-DF2": -0.69, "RPBE": -0.39, "ωB97M-V": -0.67}, {"member": "V", "note": "In its adsorbed state a bond of the surface's own has already changed.", "r²SCAN+rVV10": -1.06, "CCSD(T) on a cluster": -1.01, "HSE06-D3(BJ)": -1.04, "rev-vdW-DF2": -0.96, "RPBE": -0.65, "ωB97M-V on a cluster": -1.03}, {"member": "Zr", "r²SCAN+rVV10": -1.02, "HSE06-D3(BJ)": -0.93, "rev-vdW-DF2": -0.9, "RPBE": -0.49, "ωB97M-V": -0.99}], "agreement": {"margin": 0.03, "all methods but RPBE and CCSD(T) on a cluster and ωB97M-V on a cluster": {"on_each_member's_sign": {"agree": 4, "disagree": 0}, "on_each_pair's_order": {"agree": 4, "disagree": 0, "too_close_to_tell": 2}}, "all methods": {"on_each_member's_sign": {"agree": 4, "disagree": 0}, "on_each_pair's_order": {"agree": 4, "disagree": 0, "too_close_to_tell": 2}}, "HSE06-D3(BJ) against r²SCAN+rVV10": {"on_each_member's_sign": {"agree": 4, "disagree": 0}, "on_each_pair's_order": {"agree": 4, "disagree": 0, "too_close_to_tell": 2}, "mean_difference": 0.0525, "mean_absolute_difference_as_percent_of_the_mean_size": 5.4, "mean_absolute_difference_in_changes_between_members_as_percent_of_their_mean_size": 31.6}, "rev-vdW-DF2 against r²SCAN+rVV10": {"on_each_member's_sign": {"agree": 4, "disagree": 0}, "on_each_pair's_order": {"agree": 4, "disagree": 0, "too_close_to_tell": 2}, "mean_difference": 0.0975, "mean_absolute_difference_as_percent_of_the_mean_size": 10.1, "mean_absolute_difference_in_changes_between_members_as_percent_of_their_mean_size": 23.5}, "ωB97M-V against r²SCAN+rVV10": {"on_each_member's_sign": {"agree": 3, "disagree": 0}, "on_each_pair's_order": {"agree": 2, "disagree": 0, "too_close_to_tell": 1}, "mean_difference": 0.0433, "mean_absolute_difference_as_percent_of_the_mean_size": 4.6, "mean_absolute_difference_in_changes_between_members_as_percent_of_their_mean_size": 13.3}, "RPBE against r²SCAN+rVV10": {"on_each_member's_sign": {"agree": 4, "disagree": 0}, "on_each_pair's_order": {"agree": 4, "disagree": 0, "too_close_to_tell": 2}, "mean_difference": 0.455, "mean_absolute_difference_as_percent_of_the_mean_size": 47.2, "mean_absolute_difference_in_changes_between_members_as_percent_of_their_mean_size": 67.3}, "CCSD(T) on a cluster against r²SCAN+rVV10": {"on_each_member's_sign": {"agree": 2, "disagree": 0}, "on_each_pair's_order": {"agree": 1, "disagree": 0}, "mean_difference": 0.055, "mean_absolute_difference_as_percent_of_the_mean_size": 6.1, "mean_absolute_difference_in_changes_between_members_as_percent_of_their_mean_size": 3.1}}}, {"quantity": "the reaction energy, in eV", "methods_and_checks": [{"for": ["Hf", "Zr"], "about": "Plane-wave PAW DFT on slabs in the DFT code, with no zero-point terms. A learned potential proposed the structures, r²SCAN+rVV10 converged them, and any other method is a single point on those. This sort of step missed our check against measurements. Against 4 measured apparent activation energies, of silanes with silica's OH and of water with Al–CH₃, with zero-point terms added, r²SCAN+rVV10 was off by 0.27 eV on average (31% of their mean size), and too low in 2. On the same structures the error was 0.26 eV (30%) in HSE06-D3(BJ), 0.28 eV (33%) in rev-vdW-DF2, 0.48 eV (56%) in RPBE. Of 5 differences over 0.3 eV between those cases, r²SCAN+rVV10 had the right sign in 3, and was off by 0.45 eV (55%) on average. One reference was measured in supercritical CO₂, and one is our slope through two measured rates. No barrier of a metal precursor, or on a nitride, was checked. As a rough test of energies, one molecule's ligand exchanges in r²SCAN+rVV10 released this share of a whole cycle's measured heat, which includes the film's condensation: 72% for Al₂O₃. RPBE has no dispersion term, so can put a state that dispersion binds, as it does a large adsorbed molecule, far too high. The methods' agreement is therefore also counted without it."}, {"for": ["Si", "V"], "about": "Plane-wave PAW DFT on slabs in the DFT code, with no zero-point terms. A learned potential proposed the structures, r²SCAN+rVV10 converged them, and any other method is a single point on those. This sort of step missed our check against measurements. Against 4 measured apparent activation energies, of silanes with silica's OH and of water with Al–CH₃, with zero-point terms added, r²SCAN+rVV10 was off by 0.27 eV on average (31% of their mean size), and too low in 2. On the same structures the error was 0.26 eV (30%) in HSE06-D3(BJ), 0.28 eV (33%) in rev-vdW-DF2, 0.48 eV (56%) in RPBE. Of 5 differences over 0.3 eV between those cases, r²SCAN+rVV10 had the right sign in 3, and was off by 0.45 eV (55%) on average. One reference was measured in supercritical CO₂, and one is our slope through two measured rates. No barrier of a metal precursor, or on a nitride, was checked. As a rough test of energies, one molecule's ligand exchanges in r²SCAN+rVV10 released this share of a whole cycle's measured heat, which includes the film's condensation: 72% for Al₂O₃. RPBE has no dispersion term, so can put a state that dispersion binds, as it does a large adsorbed molecule, far too high. The methods' agreement is therefore also counted without it. A value “on a cluster” is a hybrid's on the slab, corrected to the named method on a cluster that is cut from it, and so isn't independent of that hybrid's."}], "members": [{"member": "Hf", "r²SCAN+rVV10": 0.22, "HSE06-D3(BJ)": 0.26, "rev-vdW-DF2": 0.19, "RPBE": 0.14, "ωB97M-V": 0.24}, {"member": "Si", "note": "Its own record lists a doubt.", "r²SCAN+rVV10": -0.49, "HSE06-D3(BJ)": -0.39, "rev-vdW-DF2": -0.42, "RPBE": -0.33, "ωB97M-V": -0.46}, {"member": "V", "r²SCAN+rVV10": 0.01, "HSE06-D3(BJ)": -0.01, "rev-vdW-DF2": -0.04, "RPBE": -0.26}, {"member": "Zr", "r²SCAN+rVV10": 0.3, "HSE06-D3(BJ)": 0.32, "rev-vdW-DF2": 0.24, "RPBE": 0.18, "ωB97M-V": 0.27}], "agreement": {"margin": 0.03, "all methods but RPBE": {"on_each_member's_sign": {"agree": 3, "disagree": 0, "too_close_to_tell": 1}, "on_each_pair's_order": {"agree": 5, "disagree": 0, "too_close_to_tell": 1}}, "all methods": {"on_each_member's_sign": {"agree": 3, "disagree": 0, "too_close_to_tell": 1}, "on_each_pair's_order": {"agree": 5, "disagree": 0, "too_close_to_tell": 1}}, "HSE06-D3(BJ) against r²SCAN+rVV10": {"on_each_member's_sign": {"agree": 3, "disagree": 0, "too_close_to_tell": 1}, "on_each_pair's_order": {"agree": 6, "disagree": 0}, "mean_difference": 0.035, "mean_absolute_difference_as_percent_of_the_mean_size": 17.6, "mean_absolute_difference_in_changes_between_members_as_percent_of_their_mean_size": 14.7}, "rev-vdW-DF2 against r²SCAN+rVV10": {"on_each_member's_sign": {"agree": 3, "disagree": 0, "too_close_to_tell": 1}, "on_each_pair's_order": {"agree": 6, "disagree": 0}, "mean_difference": -0.0175, "mean_absolute_difference_as_percent_of_the_mean_size": 20.6, "mean_absolute_difference_in_changes_between_members_as_percent_of_their_mean_size": 15.9}, "ωB97M-V against r²SCAN+rVV10": {"on_each_member's_sign": {"agree": 3, "disagree": 0}, "on_each_pair's_order": {"agree": 2, "disagree": 0, "too_close_to_tell": 1}, "mean_difference": 0.00667, "mean_absolute_difference_as_percent_of_the_mean_size": 7.9, "mean_absolute_difference_in_changes_between_members_as_percent_of_their_mean_size": 7.6}, "RPBE against r²SCAN+rVV10": {"on_each_member's_sign": {"agree": 3, "disagree": 0, "too_close_to_tell": 1}, "on_each_pair's_order": {"agree": 6, "disagree": 0}, "mean_difference": -0.0775, "mean_absolute_difference_as_percent_of_the_mean_size": 61.8, "mean_absolute_difference_in_changes_between_members_as_percent_of_their_mean_size": 51.6}}}]}